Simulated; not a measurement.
{"formula": "Ba2PtZn3Ge4", "space_group": "P-4m2", "property": "electric field gradients and quadrupole couplings", "method": {"name": "r²SCAN", "program": "dft", "known_error": "These runs use's own PAW data, which differ from the ground state's."}, "notes": ["The gradients are for atoms at rest. Vzz is the tensor's principal value of largest size. A coupling is the size of eQVzz/h, for the isotope's tabulated quadrupole moment Q (Stone, IAEA, INDC(NDS)-0833, 2021). A site's number counts its element's sites in the structure's order.", "Spin–orbit coupling is left out, which can move the gradients at and beside Pt. In our tests it moved some heavy elements' by next to nothing, and Bi's in Bi₂Se₃ by over half.", "We haven't compared a gradient at Pt with measurement, so the known error doesn't cover it."], "caution": "Some of these results are doubtful; see the notes after them.", "values": {"sites": {"Ba": {"Vzz_1e21_V_per_m2": 1.84, "asymmetry": 0.89, "isotope": "137Ba", "quadrupole_coupling_size_MHz": 10.5, "highest_NQR_line_MHz": 5.9}, "Pt": {"Vzz_1e21_V_per_m2": 2.59, "asymmetry": 0.0, "Vzz_axis": "along c"}, "Zn1": {"Vzz_1e21_V_per_m2": -1.3, "asymmetry": 0.0, "isotope": "67Zn", "quadrupole_coupling_size_MHz": 3.85, "highest_NQR_line_MHz": 1.15}, "Zn2": {"Vzz_1e21_V_per_m2": 0.32, "asymmetry": 0.57, "isotope": "67Zn", "quadrupole_coupling_size_MHz": 0.957, "highest_NQR_line_MHz": 0.272}, "Ge1": {"Vzz_1e21_V_per_m2": -14.7, "asymmetry": 0.0, "isotope": "73Ge", "quadrupole_coupling_size_MHz": 69.7, "highest_NQR_line_MHz": 11.6}, "Ge2": {"Vzz_1e21_V_per_m2": -12.4, "asymmetry": 0.0, "isotope": "73Ge", "quadrupole_coupling_size_MHz": 58.6, "highest_NQR_line_MHz": 9.77}, "Ge3": {"Vzz_1e21_V_per_m2": 2.44, "asymmetry": 0.69, "isotope": "73Ge", "quadrupole_coupling_size_MHz": 11.6, "highest_NQR_line_MHz": 1.85}}}, "structure": {"cell": {"a": 4.507, "c": 10.579}, "sites": [["Ba", "2g", 0, 0.5, 0.2485], ["Pt", "1a", 0, 0, 0], ["Zn", "1b", 0.5, 0.5, 0], ["Zn", "2g", 0, 0.5, 0.6285], ["Ge", "1c", 0.5, 0.5, 0.5], ["Ge", "1d", 0, 0, 0.5], ["Ge", "2g", 0, 0.5, 0.8802]], "relaxed_in": "r²SCAN", "starting_structure": "a calculated one from the Alexandria database"}, "ground_state": {"method": "r²SCAN", "program": "dft", "energy_above_hull_meV_per_atom": 73, "magnetic_order": "none"}, "notes_on_the_results": {"notes": ["By Löwdin's projections in the DFT code, Pt's d orbitals hold 9.05 electrons, and dxy + dx²−y² − (dxz + dyz)/2 − dz² is 0.00, with z along the axis of Vzz. These counts move charge from anions to cations, so they compare only between sites with like neighbours, and to about 0.03 electron. A positive imbalance makes Vzz more positive, but uneven p orbitals, which aren't counted, often outweigh it.", "The gradient at Pt is what is left of large parts that cancel.", "At Ba, Zn1, Zn2, Ge1, Ge2 and Ge3, a coarser mesh of k-points may change the gradient by up to a quarter, or by 0.04 × 10²¹ V/m² where it is small.", "Where the asymmetry is near 1, Vzz's sign and axis say little."]}, "run_times": {"this_property": ["r²SCAN single point with electric field gradients (10 atoms, 1,960 k-points): 2.8 min on 4 vCPUs (Intel Xeon).", "r²SCAN single point with electric field gradients on a coarser k-mesh as a check (10 atoms, 864 k-points): 98 s on 4 vCPUs (Intel Xeon).", "r²SCAN single point (10 atoms, 384 k-points): 38 s on 4 vCPUs (AMD EPYC).", "Together these used 20 vCPU-minutes."]}}